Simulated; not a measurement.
{"formula": "CaGe3S4", "space_group": "Pm", "property": "relaxed structure and formation energy", "method": {"name": "r²SCAN+rVV10", "program": "dft"}, "notes": ["The hull is built from a list of measured and predicted phases of these elements, in the same method. Most of those were relaxed by a learned potential and then loosely by DFT, which in a few left the potential's cell as it was.", "A label such as Ge1 counts that element's sites, in the structure's order.", "The formation energy is relative to fcc Ca, diamond Ge and orthorhombic S₈.", "Our list of phases has no other structure of this formula, so none was compared."], "caution": "Some of these results are doubtful; see the notes after them.", "structure": {"cell": {"a": 4.12, "b": 3.748, "c": 10.706, "beta": 92.09}, "sites": [["Ca", "1a", 0, 0, 0], ["Ge", "1a", 0.189, 0, 0.5147], ["Ge", "1b", 0.5257, 0.5, 0.7244], ["Ge", "1b", 0.7455, 0.5, 0.2347], ["S", "1a", 0.3738, 0, 0.237], ["S", "1a", 0.9108, 0, 0.7269], ["S", "1b", 0.4906, 0.5, 0.9437], ["S", "1b", 0.8341, 0.5, 0.4525]], "relaxed_in": "r²SCAN+rVV10", "before_relaxation": {"source": "a calculated one from the Open Quantum Materials Database", "space_group": "Pm", "cell": {"a": 4.101, "b": 3.828, "c": 10.861, "beta": 91.03}, "sites": [["Ca", "1a", 0, 0, 0], ["Ge", "1a", 0.279, 0, 0.4995], ["Ge", "1b", 0.5489, 0.5, 0.7445], ["Ge", "1b", 0.7841, 0.5, 0.2493], ["S", "1a", 0.3985, 0, 0.2605], ["S", "1a", 0.9371, 0, 0.7433], ["S", "1b", 0.4953, 0.5, 0.9677], ["S", "1b", 0.8944, 0.5, 0.4639]]}}, "values": {"formation_energy_eV_per_atom": -0.784, "energy_above_hull_meV_per_atom": 72, "cohesive_energy_eV_per_atom": 4.12, "band_gap_eV": 0.83, "gap_is_direct": false, "least_direct_gap_eV": 0.87, "density_g_per_cm3": 3.88, "volume_Å3_per_atom": 20.65, "magnetic_order": "none", "dimensions_of_bonding": 3, "is_polar": true, "nearest_neighbours_Å": {"Ge–S": 2.35, "Ca–S": 2.84}, "neighbours": {"Ca": "6 S at 2.84 to 2.93 Å [1 more S at 3.68 Å]", "Ge1": "4 S (2 at 2.45, 1 at 2.58 and 1 at 3.10 Å) [GeS₄, all to one side, with angles of 85, 88, 100 and 168°; 2 more S at 3.34 Å]", "Ge2": "3 S (1 at 2.36 and 2 at 2.45 Å) [GeS₃ trigonal pyramid]", "Ge3": "3 S (1 at 2.35 and 2 at 2.42 Å) [GeS₃ trigonal pyramid]", "S1": "3 Ge (2 at 2.42 and 1 at 3.10 Å, the nearest two 101° apart) and 1 Ca at 2.92 Å", "S2": "3 Ge (2 at 2.45 and 1 at 2.58 Å) and 1 Ca at 2.93 Å", "S3": "1 Ge at 2.36 Å and 4 Ca (2 at 2.84 and 2 at 2.86 Å)", "S4": "3 Ge (1 at 2.35 and 2 at 2.45 Å)"}, "shortest_distances_of_other_pairs_Å": {"Ge–Ge": 3.2, "Ca–Ge": 3.33, "Ca–Ca": 3.75}, "lowest_mixture_of_other_formulas": [{"formula": "Ca2GeS4", "space_group": "Pnma", "share_of_atoms": 0.438, "formation_energy_eV_per_atom": -1.613, "structure_is_from": "the Materials Project"}, {"formula": "GeS2", "space_group": "I-42d", "share_of_atoms": 0.375, "formation_energy_eV_per_atom": -0.399, "structure_is_from": "the Materials Project"}, {"formula": "Ge", "share_of_atoms": 0.188}], "energy_above_that_mixture_meV_per_atom": 72}, "notes_on_the_results": {"notes": ["DFT reaches this structure both by itself and after a learned potential has taken the relaxation's first steps. No distortion of lower symmetry was looked for, except any that an order of spins or orbitals brings, so the crystal may be unstable against one.", "The crystal's relaxation moved far from the starting structure.", "Through its 6 S, Ca shares edges with 4 Ca and 2 Ge, and corners with 4 Ca (Ca–S–Ca 156°) and 6 Ge. Through its 4 S, Ge1 shares corners with 2 Ca and 8 Ge (Ge–S–Ge 100 to 110°). Through its 3 S, Ge2 shares edges with 2 Ca, and corners with 2 Ca and 4 Ge (Ge–S–Ge 100 to 107°). Through its 3 S, Ge3 shares corners with 2 Ca and 6 Ge (Ge–S–Ge 101 to 110°).", "The crystal's strongest bonds, judged by their lengths, formed layers before its relaxation, and now form a three-dimensional network. A bond that joins them, Ge–S, has shortened from 3.02 to 2.58 Å.", "No moments survive from a start with parallel spins.", "The band gap is indirect, from a point near k = (0.46, 0, −0.27) to the zone-boundary point k = (0.5, 0, 0). At their nearest, the two edges' k-points lie 0.17 Å⁻¹ apart. The least direct gap lies at a point near k = (0.48, 0, −0.24). Here k is in the reciprocal axes of the conventional cell.", "At its size, the gap in r²SCAN+rVV10 is typically 20 to 40% too narrow, by our tests, and can be under half the real one."], "on_the_method": {"known_error": "On compounds with a large volume per atom in our tests, it missed measured formation enthalpies by 0.06 eV per atom and volumes by 1.7% on average. Its competing phases and elements may have used any of our builds. Put on one zero, their energies agreed within 0.13 meV per atom in nine of ten, but about one magnetic run in fifty ended in another state."}}, "run_times": {"relaxation_and_ground_state": ["The learned potential PET-MAD, first guess at the structure, which DFT may not use (8 atoms): 9 s on 4 vCPUs (Intel Xeon).", "r²SCAN+rVV10 single point, 3 runs (8 atoms): from 15 s (60 k-points, spin-polarised) to 19 s (240 k-points) on 4 vCPUs (AMD EPYC), summing to 49 s.", "r²SCAN+rVV10 relaxation, 3 runs (8 atoms): from 14 s (60 k-points, 5 steps) to 23 s (60 k-points, 8 steps) on 4 vCPUs (AMD EPYC), summing to 53 s.", "r²SCAN+rVV10 single point with band energies (8 atoms, 60 k-points, bands at 136 k-points): 6 s on 16 vCPUs (AMD EPYC).", "r²SCAN+rVV10 single point with band energies, 3 runs (8 atoms, 60 k-points): from 11 s (bands at 33 k-points) to 14 s (bands at 44 k-points) on 4 vCPUs (AMD EPYC), summing to 37 s.", "Together these used 11 vCPU-minutes."]}}